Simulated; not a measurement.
{"formula": "C7H6N4NiS2", "space_group": "P2_1/c", "property": "electric field gradients and quadrupole couplings", "method": {"name": "r²SCAN+rVV10", "program": "our DFT code", "known_error": "In our tests on 74 crystals, none a known magnet or with a U, 83 quadrupole couplings lay typically 10% from the measured ones, but small ones can be far off, and in four salts with nearly degenerate d orbitals Fe's Mössbauer splittings were mostly 1.6 to 3 times too large."}, "notes": ["The gradients are for atoms at rest. Vzz is the tensor's principal value of largest size. A coupling is the size of eQVzz/h, for the isotope's tabulated quadrupole moment Q (Stone, IAEA, INDC(NDS)-0833, 2021). A site's number counts its element's sites in the structure's order.", "The gradients are those of the magnetic state, whose order, uneven filling of the orbitals or slight distortion can give a site a gradient or an asymmetry that the structure's symmetry forbids. Where it makes a site's atoms differ, the largest is given. An NQR line leaves out the hyperfine field of that order, which would split it.", "Our tests had no ²H, and no ¹⁴N in a molecule. Where water or a CH₃, NH₃ or NH₄ group turns, a measured coupling is an average, and can be far smaller.", "The remaining notes are on the crystal's structure and ground state.", "Without a U, the gap in r²SCAN+rVV10 of a compound with moments on an open d shell can be several times too narrow.", "r²SCAN+rVV10 can choose the wrong magnetic order, or give one to a crystal that really has none."], "caution": "Some of these results are doubtful; see the notes after them.", "structure": {"cell": {"a": 14.101, "b": 5.58, "c": 13.615, "beta": 101.85}, "sites": [["Ni", "2a", 0, 0, 0], ["Ni", "2b", 0.5, 0, 0], ["C", "4e", 0.0043, 0.0149, 0.6116], ["C", "4e", 0.1876, 0.5418, 0.4318], ["C", "4e", 0.203, 0.195, 0.1876], ["C", "4e", 0.2263, 0.104, 0.0924], ["C", "4e", 0.2841, 0.5446, 0.4256], ["C", "4e", 0.3239, 0.0991, 0.0849], ["C", "4e", 0.473, 0.5129, 0.884], ["N", "4e", 0.0042, 0.7084, 0.9218], ["N", "4e", 0.1577, 0.0299, 0.0146], ["N", "4e", 0.3529, 0.0251, 0.0032], ["N", "4e", 0.4728, 0.7085, 0.915], ["H", "4e", 0.1325, 0.6002, 0.369], ["H", "4e", 0.1402, 0.1073, 0.2061], ["H", "4e", 0.187, 0.113, 0.6811], ["H", "4e", 0.2657, 0.1715, 0.2488], ["H", "4e", 0.3073, 0.6045, 0.3588], ["H", "4e", 0.3794, 0.1554, 0.148], ["S", "4e", 0.0192, 0.7465, 0.6591], ["S", "4e", 0.474, 0.2599, 0.341]], "relaxed_in": "r²SCAN+rVV10", "starting_structure": "a measured one from the Crystallography Open Database"}, "values": {"sites": {"Ni1": {"Vzz_1e21_V_per_m2": -7.5, "asymmetry": 0.34, "isotope": "61Ni", "quadrupole_coupling_size_MHz": 29.4, "highest_NQR_line_MHz": 15.0}, "Ni2": {"Vzz_1e21_V_per_m2": 5.64, "asymmetry": 0.3, "isotope": "61Ni", "quadrupole_coupling_size_MHz": 22.1, "highest_NQR_line_MHz": 11.2}, "C1": {"Vzz_1e21_V_per_m2": -3.05, "asymmetry": 0.05}, "C2": {"Vzz_1e21_V_per_m2": 3.19, "asymmetry": 0.88}, "C3": {"Vzz_1e21_V_per_m2": 1.17, "asymmetry": 0.62}, "C4": {"Vzz_1e21_V_per_m2": 3.1, "asymmetry": 0.71}, "C5": {"Vzz_1e21_V_per_m2": 2.68, "asymmetry": 0.92}, "C6": {"Vzz_1e21_V_per_m2": 2.9, "asymmetry": 0.82}, "C7": {"Vzz_1e21_V_per_m2": -3.13, "asymmetry": 0.05}, "N1": {"Vzz_1e21_V_per_m2": -2.77, "asymmetry": 0.42, "Vzz_axis": "towards a neighbouring C", "isotope": "14N", "quadrupole_coupling_size_MHz": 1.37, "highest_NQR_line_MHz": 1.17}, "N2": {"Vzz_1e21_V_per_m2": -7.46, "asymmetry": 0.36, "Vzz_axis": "along a", "isotope": "14N", "quadrupole_coupling_size_MHz": 3.69, "highest_NQR_line_MHz": 3.09}, "N3": {"Vzz_1e21_V_per_m2": -7.61, "asymmetry": 0.53, "Vzz_axis": "along a", "isotope": "14N", "quadrupole_coupling_size_MHz": 3.76, "highest_NQR_line_MHz": 3.31}, "N4": {"Vzz_1e21_V_per_m2": -2.95, "asymmetry": 0.43, "Vzz_axis": "towards a neighbouring C", "isotope": "14N", "quadrupole_coupling_size_MHz": 1.46, "highest_NQR_line_MHz": 1.25}, "H1": {"Vzz_1e21_V_per_m2": 2.76, "asymmetry": 0.08, "isotope": "2H", "quadrupole_coupling_size_MHz": 0.191, "highest_NQR_line_MHz": 0.147}, "H2": {"Vzz_1e21_V_per_m2": 2.85, "asymmetry": 0.04, "isotope": "2H", "quadrupole_coupling_size_MHz": 0.197, "highest_NQR_line_MHz": 0.15}, "H3": {"Vzz_1e21_V_per_m2": 2.75, "asymmetry": 0.03, "isotope": "2H", "quadrupole_coupling_size_MHz": 0.19, "highest_NQR_line_MHz": 0.144}, "H4": {"Vzz_1e21_V_per_m2": 2.74, "asymmetry": 0.05, "isotope": "2H", "quadrupole_coupling_size_MHz": 0.19, "highest_NQR_line_MHz": 0.145}, "H5": {"Vzz_1e21_V_per_m2": 2.83, "asymmetry": 0.08, "isotope": "2H", "quadrupole_coupling_size_MHz": 0.195, "highest_NQR_line_MHz": 0.15}, "H6": {"Vzz_1e21_V_per_m2": 2.7, "asymmetry": 0.08, "isotope": "2H", "quadrupole_coupling_size_MHz": 0.187, "highest_NQR_line_MHz": 0.144}, "S1": {"Vzz_1e21_V_per_m2": 20.7, "asymmetry": 0.33, "isotope": "33S", "quadrupole_coupling_size_MHz": 34.7, "highest_NQR_line_MHz": 17.7}, "S2": {"Vzz_1e21_V_per_m2": 21.1, "asymmetry": 0.34, "isotope": "33S", "quadrupole_coupling_size_MHz": 35.4, "highest_NQR_line_MHz": 18.0}}}, "ground_state": {"method": "r²SCAN+rVV10", "program": "our DFT code", "energy_above_hull_meV_per_atom": 245, "magnetic_order": "antiferromagnetic"}, "notes_on_the_results": {"notes": ["By Löwdin's projections, N2's p orbital along the axis of Vzz holds 1.56 electrons, and the two across it 1.16 each on average; N3's p orbital along the axis of Vzz holds 1.56 electrons, and the two across it 1.16 each on average; N4's p orbital along the axis of Vzz holds 1.44 electrons, and the two across it 1.26 each on average. These counts move charge from anions to cations, so they compare only between sites with like neighbours, and to about 0.03 electron. In our tests such counts followed large changes of a gradient, but not always those of about 10%.", "The gradient at Ni1 and Ni2 is less sure than the known error says. In our repeats of gradients over 0.3 × 10²¹ V/m² that passed our other checks, our DFT code's and VASP's sizes differed by over a quarter at 17 of 48 sites of Ni and 12 of 44 of Ir, against 4% of all others.", "Where the asymmetry is near 1, Vzz's sign and axis say little."]}, "run_times": {"this_property": ["Our DFT code, r²SCAN+rVV10 single point with electric field gradients (80 atoms, 48 k-points, spin-polarised): 2.9 min on 16 vCPUs (AMD EPYC).", "Our DFT code, r²SCAN+rVV10 single point (80 atoms, 48 k-points, spin-polarised): 3.8 min on 16 vCPUs (AMD EPYC).", "Together these used 1.8 vCPU-hours."]}}